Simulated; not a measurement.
{"series": "Permittivity and gap: Ruddlesden–Popper Baₙ₊₁ZrₙO₃ₙ₊₁, as a (001) film at 0% biaxial strain", "what_changes": "n", "about": "These values are gathered from the members' own records, and the series may have further members that aren't given here. A pair of members is compared in the methods that have both. The methods disagree on it if two put it in opposite orders, each by more than any stated margin, and it's otherwise too close to tell if one is within that margin. Signs are counted likewise. A percentage is null where the mean size is within the margin. Agreement between methods doesn't show that they're right.", "quantities": [{"quantity": "1000 over the static permittivity normal to the film", "methods_and_checks": ["DFT in VASP at 0 K, in small ordered cells, from structures that the learned potential PET-MAD proposed. Each functional has its own relaxations. A ferroelectric cell's permittivity is that of one frozen domain. So a dopant or strain that makes it more polar can lower it here, and yet raise it at room temperature, by bringing the Curie point nearer. No such permittivity has a check against measurements. Of the checks against measurements that bear on such cells, r²SCAN+rVV10 passed 2 and missed 1, as the members' records say."], "members": [{"member": "1", "note": "Its own record lists a doubt.", "r²SCAN+rVV10": 50.8, "PBEsol": 47.8, "LDA": 50.7}, {"member": "2", "note": "Its own record lists a doubt.", "r²SCAN+rVV10": 42.0, "PBEsol": 38.9, "LDA": 41.4}, {"member": "3", "note": "Its own record lists a doubt.", "r²SCAN+rVV10": 36.4, "PBEsol": 33.0, "LDA": 35.5}, {"member": "∞, the perovskite", "note": "Its own record lists a doubt.", "r²SCAN+rVV10": 20.7, "PBEsol": 19.0, "LDA": 21.5}], "agreement": {"margin": 0.5, "all methods": {"on_each_member's_sign": {"agree": 4, "disagree": 0}, "on_each_pair's_order": {"agree": 6, "disagree": 0}}, "PBEsol against r²SCAN+rVV10": {"on_each_member's_sign": {"agree": 4, "disagree": 0}, "on_each_pair's_order": {"agree": 6, "disagree": 0}, "mean_difference": -2.8, "mean_absolute_difference_as_percent_of_the_mean_size": 7.5, "mean_absolute_difference_in_changes_between_members_as_percent_of_their_mean_size": 5.4}, "LDA against r²SCAN+rVV10": {"on_each_member's_sign": {"agree": 4, "disagree": 0}, "on_each_pair's_order": {"agree": 6, "disagree": 0}, "mean_difference": -0.2, "mean_absolute_difference_as_percent_of_the_mean_size": 1.6, "mean_absolute_difference_in_changes_between_members_as_percent_of_their_mean_size": 5.8}}}, {"quantity": "1000 over the mean static permittivity", "methods_and_checks": ["DFT in VASP at 0 K, in small ordered cells, from structures that the learned potential PET-MAD proposed. Each functional has its own relaxations. A ferroelectric cell's permittivity is that of one frozen domain. So a dopant or strain that makes it more polar can lower it here, and yet raise it at room temperature, by bringing the Curie point nearer. No such permittivity has a check against measurements. Of the checks against measurements that bear on such cells, r²SCAN+rVV10 passed 2 and missed 1, as the members' records say."], "members": [{"member": "1", "note": "Its own record lists a doubt.", "r²SCAN+rVV10": 29.7, "PBEsol": 25.0, "LDA": 27.0}, {"member": "2", "note": "Its own record lists a doubt.", "r²SCAN+rVV10": 27.6, "PBEsol": 22.8, "LDA": 25.1}, {"member": "3", "note": "Its own record lists a doubt.", "r²SCAN+rVV10": 25.7, "PBEsol": 21.9, "LDA": 24.1}, {"member": "∞, the perovskite", "note": "Its own record lists a doubt.", "r²SCAN+rVV10": 20.5, "PBEsol": 17.6, "LDA": 19.8}], "agreement": {"margin": 0.4, "all methods": {"on_each_member's_sign": {"agree": 4, "disagree": 0}, "on_each_pair's_order": {"agree": 6, "disagree": 0}}, "PBEsol against r²SCAN+rVV10": {"on_each_member's_sign": {"agree": 4, "disagree": 0}, "on_each_pair's_order": {"agree": 6, "disagree": 0}, "mean_difference": -4.05, "mean_absolute_difference_as_percent_of_the_mean_size": 15.7, "mean_absolute_difference_in_changes_between_members_as_percent_of_their_mean_size": 22.4}, "LDA against r²SCAN+rVV10": {"on_each_member's_sign": {"agree": 4, "disagree": 0}, "on_each_pair's_order": {"agree": 6, "disagree": 0}, "mean_difference": -1.87, "mean_absolute_difference_as_percent_of_the_mean_size": 7.2, "mean_absolute_difference_in_changes_between_members_as_percent_of_their_mean_size": 23.4}}}, {"quantity": "the permittivity between fields of ±1 MV/cm normal to the film", "methods_and_checks": ["DFT in VASP at 0 K, in small ordered cells, from structures that the learned potential PET-MAD proposed. Each functional has its own relaxations. For such cells it has no check against measurements."], "members": [{"member": "1", "note": "Its own record lists a doubt.", "r²SCAN+rVV10": 19.7, "PBEsol": 20.9, "LDA": 19.7}, {"member": "2", "note": "Its own record lists a doubt.", "r²SCAN+rVV10": 23.8, "PBEsol": 25.7, "LDA": 24.3}, {"member": "3", "note": "Its own record lists a doubt.", "r²SCAN+rVV10": 27.5, "PBEsol": 30.2, "LDA": 28.1}, {"member": "∞, the perovskite", "note": "Its own record lists a doubt.", "r²SCAN+rVV10": 48.2, "PBEsol": 54.3, "LDA": 47.4}], "agreement": {"margin": 1.4, "all methods": {"on_each_member's_sign": {"agree": 4, "disagree": 0}, "on_each_pair's_order": {"agree": 6, "disagree": 0}}, "PBEsol against r²SCAN+rVV10": {"on_each_member's_sign": {"agree": 4, "disagree": 0}, "on_each_pair's_order": {"agree": 6, "disagree": 0}, "mean_difference": 2.97, "mean_absolute_difference_as_percent_of_the_mean_size": 10.0, "mean_absolute_difference_in_changes_between_members_as_percent_of_their_mean_size": 17.4}, "LDA against r²SCAN+rVV10": {"on_each_member's_sign": {"agree": 4, "disagree": 0}, "on_each_pair's_order": {"agree": 6, "disagree": 0}, "mean_difference": 0.075, "mean_absolute_difference_as_percent_of_the_mean_size": 1.6, "mean_absolute_difference_in_changes_between_members_as_percent_of_their_mean_size": 5.3}}}, {"quantity": "the gap, in eV", "methods_and_checks": ["DFT in VASP at 0 K, in small ordered cells, from structures that the learned potential PET-MAD proposed. Each functional has its own relaxations, but for the hybrids and any G₀W₀, which are on the r²SCAN+rVV10 structures. Of the checks against measurements that bear on such cells, HSE06 passed 1 and missed none, as the members' records say."], "members": [{"member": "1", "note": "Its own record lists a doubt.", "r²SCAN+rVV10": 3.61, "PBEsol": 3.02, "LDA": 2.99, "HSE06": 4.64, "dielectric-dependent hybrid": 5.11}, {"member": "2", "note": "Its own record lists a doubt.", "r²SCAN+rVV10": 3.72, "PBEsol": 3.18, "LDA": 3.18, "HSE06": 4.72, "dielectric-dependent hybrid": 5.13}, {"member": "3", "note": "Its own record lists a doubt.", "r²SCAN+rVV10": 3.72, "PBEsol": 3.2, "LDA": 3.22, "HSE06": 4.72, "dielectric-dependent hybrid": 5.1}, {"member": "∞, the perovskite", "note": "Its own record lists a doubt.", "r²SCAN+rVV10": 3.74, "PBEsol": 3.25, "LDA": 3.28, "HSE06": 4.75, "dielectric-dependent hybrid": 5.07}], "agreement": {"margin": 0.02, "all methods": {"on_each_member's_sign": {"agree": 4, "disagree": 0}, "on_each_pair's_order": {"agree": 0, "disagree": 4, "too_close_to_tell": 2}}, "PBEsol against r²SCAN+rVV10": {"on_each_member's_sign": {"agree": 4, "disagree": 0}, "on_each_pair's_order": {"agree": 3, "disagree": 0, "too_close_to_tell": 3}, "mean_difference": -0.535, "mean_absolute_difference_as_percent_of_the_mean_size": 14.5, "mean_absolute_difference_in_changes_between_members_as_percent_of_their_mean_size": 82.1}, "LDA against r²SCAN+rVV10": {"on_each_member's_sign": {"agree": 4, "disagree": 0}, "on_each_pair's_order": {"agree": 3, "disagree": 0, "too_close_to_tell": 3}, "mean_difference": -0.53, "mean_absolute_difference_as_percent_of_the_mean_size": 14.3, "mean_absolute_difference_in_changes_between_members_as_percent_of_their_mean_size": 133.3}, "HSE06 against r²SCAN+rVV10": {"on_each_member's_sign": {"agree": 4, "disagree": 0}, "on_each_pair's_order": {"agree": 3, "disagree": 0, "too_close_to_tell": 3}, "mean_difference": 1.01, "mean_absolute_difference_as_percent_of_the_mean_size": 27.3, "mean_absolute_difference_in_changes_between_members_as_percent_of_their_mean_size": 25.6}, "dielectric-dependent hybrid against r²SCAN+rVV10": {"on_each_member's_sign": {"agree": 4, "disagree": 0}, "on_each_pair's_order": {"agree": 0, "disagree": 1, "too_close_to_tell": 5}, "mean_difference": 1.4, "mean_absolute_difference_as_percent_of_the_mean_size": 38.0, "mean_absolute_difference_in_changes_between_members_as_percent_of_their_mean_size": 138.5}}}]}